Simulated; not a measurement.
{"formula": "Rb3YF6", "space_group": "I4/mmm", "property": "effective masses", "method": {"name": "r²SCAN without spin–orbit coupling or phonons, as the bare bands' conductivity masses, averaged over each edge's carriers at 300 K", "program": "The DFT code and BoltzTraP2 26.3.1", "known_error": "In our tests against HSE06 with spin–orbit coupling, r²SCAN's mean masses were 8% off for the electrons of 12 semiconductors and 13% off for the holes of nine, which were mostly too light."}, "notes": ["A carrier's mass is the harmonic mean over directions.", "The distance to the next band is the least at one k-point, among the states within 0.1 eV of the edge.", "Values are capped at 50 mₑ. A heavier mass is only rough, and the interpolation's noise can make it far too light.", "Coordinates of k are in the reciprocal axes of the conventional cell.", "The remaining notes are on the crystal's structure and ground state.", "A real form can lie above another if it is made at high pressure or temperature. DFT can also misrank two forms, as r²SCAN puts rutile above anatase, and hcp Co above bcc.", "The gap of a halide in r²SCAN is typically 25 to 35% too narrow, by our tests."], "values": {"electron_mass_mₑ": 0.59, "electron_masses_by_direction_mₑ": {"in the ab plane": 0.55, "along c": 0.68}, "electron_density_of_states_mass_mₑ": 0.59, "effective_density_of_conduction_states_at_300_K_per_cm3": 1.1e+19, "conduction_bottom_at": "Γ", "distance_to_the_next_conduction_band_eV": 2.41, "hole_mass_mₑ": 1.9, "hole_masses_by_direction_mₑ": {"in the ab plane": 1.3, "along c": "over 50"}, "hole_density_of_states_mass_mₑ": 19, "effective_density_of_valence_states_at_300_K_per_cm3": 2e+21, "valence_top_at": "zone-boundary point k = (0, 0, 1)", "distance_to_the_next_valence_band_eV": 0.0}, "structure": {"cell": {"a": 6.993, "c": 9.604}, "sites": [["Rb", "2a", 0, 0, 0], ["Rb", "4d", 0, 0.5, 0.25], ["Y", "2b", 0, 0, 0.5], ["F", "4e", 0, 0, 0.2707], ["F", "8j", 0.1927, 0.5, 0]], "relaxed_in": "r²SCAN", "starting_structure": "a calculated one from the Materials Project"}, "ground_state": {"method": "r²SCAN", "program": "dft", "energy_above_hull_meV_per_atom": 113, "magnetic_order": "none"}, "notes_on_the_results": {"notes": ["The valence band comes within 0.02 eV of its top at Γ too.", "Holes, whose edge lies at the zone-boundary point k = (0, 0, 1): 1.27 mₑ in the ab plane and over 280 along c, with a harmonic mean of 1.90. Their band comes within 0.02 eV of that edge at Γ, where the gap counts as direct. Their density-of-states mass, with all bands and valleys, is 18.6 mₑ. Two bands meet at the edge, to within 5 meV.", "The remaining notes are on the crystal's structure and ground state.", "Another structure of this formula, one built by analogy with a form of K₃YF₆, in space group P2_1/c, lies 103 meV per atom below the crystal."]}, "run_times": {"this_property": ["r²SCAN single point with band energies, 2 runs (10 atoms, 75 k-points): 7 s (bands at 1 k-point) and 11 s (bands at 30 k-points) on 4 vCPUs (AMD EPYC).", "r²SCAN single point with band energies, 5 runs (10 atoms, 75 k-points): from 9 s (bands at 171 k-points) to 15 s (bands at 320 k-points) on 16 vCPUs (AMD EPYC), summing to 59 s.", "BoltzTraP2, band interpolation and Boltzmann transport (10 atoms, 5 bands, 661 irreducible k-points): 14 s on 4 vCPUs (AMD EPYC).", "Together these used 18 vCPU-minutes."]}}